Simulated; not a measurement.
{"formula": "HgCo2S4", "space_group": "Fd-3m", "property": "electric field gradients and quadrupole couplings", "method": {"name": "r²SCAN", "program": "dft", "known_error": "In our tests on 74 crystals, 83 quadrupole couplings of various elements lay typically 10% from the measured ones, and within 25% four times in five, though small ones can be far off."}, "notes": ["The gradients are for atoms at rest. Vzz is the tensor's principal value of largest size. A coupling is the size of eQVzz/h, for the isotope's tabulated quadrupole moment Q (Stone, IAEA, INDC(NDS)-0833, 2021).", "Spin–orbit coupling is left out, which can move the gradients at and beside Hg. In our tests it moved some heavy elements' by next to nothing, and Bi's in Bi₂Se₃ by over half."], "caution": "The crystal's structure or ground state is in some doubt; see the notes after the results.", "structure": {"origin_choice": 2, "cell": {"a": 9.853}, "sites": [["Hg", "8a", 0.125, 0.125, 0.125], ["Co", "16d", 0.5, 0.5, 0.5], ["S", "32e", 0.2703, 0.2703, 0.2703]], "relaxed_in": "r²SCAN", "starting_structure": "a calculated one, made by putting other elements into a structure from the Materials Project or the Crystallography Open Database and relaxing it with the learned potential PET-OMat"}, "values": {"sites": {"Hg": {"Vzz_1e21_V_per_m2": 0.0}, "Co": {"Vzz_1e21_V_per_m2": -1.03, "asymmetry": 0.0, "Vzz_axis": "along ⟨111⟩", "isotope": "59Co", "quadrupole_coupling_size_MHz": 10.4, "highest_NQR_line_MHz": 2.23}, "S": {"Vzz_1e21_V_per_m2": 3.01, "asymmetry": 0.0, "isotope": "33S", "quadrupole_coupling_size_MHz": 5.05, "highest_NQR_line_MHz": 2.52}}}, "ground_state": {"method": "r²SCAN", "program": "dft", "energy_above_hull_meV_per_atom": 21, "magnetic_order": "none"}, "notes_on_the_results": {"notes": ["Among the atoms of Co, Vzz lies along 4 different directions.", "By Löwdin's projections, Co's d orbitals hold 7.74 electrons, and dxy + dx²−y² − (dxz + dyz)/2 − dz² is +0.05, with z along the axis of Vzz. These counts move charge from anions to cations, so they compare only between sites with like neighbours, and to about 0.03 electron. A positive imbalance makes Vzz more positive, but uneven p orbitals, which aren't counted, often outweigh it.", "The remaining notes are on the crystal's structure and ground state.", "Without spin–orbit coupling, a narrow gap in r²SCAN of a compound of Sb, Te, Hg or Tl can be too wide as well as too narrow."]}, "run_times": {"this_property": ["r²SCAN single point with electric field gradients (14 atoms, 6×6×6 k-mesh): 7 s on 4 vCPUs (Intel Xeon).", "r²SCAN single point (14 atoms, 6×6×6 k-mesh): 8 s on 4 vCPUs (AMD EPYC).", "Together these used 60 vCPU-seconds."]}}